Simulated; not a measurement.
{"material": "amorphous Zr₇₆Ta₂₄ oxide", "family": "optical oxide films and glasses", "design": {"base": "Zr", "second": "Ta", "second_percent": 24, "third": null, "third_percent": 0, "fourth": null, "fourth_percent": 0}, "nominal_atomic_percent": {"O": 67.95, "Ta": 7.69, "Zr": 24.36}, "method": "One cell of this glass, which learned potentials quenched from the melt and DFT then relaxed. One cell's values scatter about the glass's. Springs kept the hot anions from pairing. So fast a quench leaves more disorder than a real glass has, and the composition may really crystallise or unmix. VASP then calculated the cells in r²SCAN+rVV10 at one k-point, without spin. A cell counts as relaxed if no force is over 0.15 eV/Å. A learned potential proposes how the ions follow a strain or a field, and directions in which it slides are pinned. That can leave one cell's modulus a fifth too high. The moduli are Voigt's averages, an upper bound. Neighbours are counted within 1.32 times the cation's usual distance to its three nearest anions, and their means are over the cations. The mean bond length averages each kind of bond's median. The formation energy is from the elements' crystals and molecules, whose runs had their own cutoff and k-meshes, with no correction. The electrons' responses are plain r²SCAN's. The spectrum is of independent electrons on a finer mesh, with the empty bands raised by HSE06's shift. Tauc's line is fitted where α is 30,000 to 200,000 per cm, and no gap is given where it ends well below the cells' lowest transitions. The index is at 633 nm, from ε∞ in a finite field, with that spectrum's dispersion.", "check_against_measurements": {"summary": "Against measurements on dense films and bulk glasses of oxides and oxynitrides, this method's mean error, and its root-mean-square error in a change, were: density 1% low and 5% (45 cases); Young's modulus 18% low and 21% (29 cases); index 1% high and 3% (34 cases); dielectric constant κ 3% low and 37% (76 cases); Tauc gap 13% low and 23% (31 cases, and 1 with no value). Over amorphous materials of all sorts, they were 1% high and 2% for 50 bond lengths, and 1% high and 13% for 53 coordination numbers. No formation energy or thermal conductivity was compared.", "properties": {"density": {"bar": "met", "least_change_taken_as_resolved": "12%"}, "Young's modulus": {"bar": "missed, with an error in a change of 21% (23% among films), against a bar of 11% and 64% for predicting no change", "least_change_taken_as_resolved": "26%"}, "refractive index": {"bar": "missed, with an error in a change of 4.1% among films, against a bar of 3.5% and 19% for predicting no change", "least_change_taken_as_resolved": "7%"}, "dielectric constant κ": {"bar": "missed, with an error in a change of 37% (45% among films), against a bar of 15% and 90% for predicting no change", "least_change_taken_as_resolved": "57%"}, "Tauc gap": {"bar": "missed, with an error in a change of 23%, against a bar of 9% and 39% for predicting no change", "least_change_taken_as_resolved": "26%"}, "mean bond length": {"bar": "missed, with an error in a change of 2.7% among films, against a bar of 2% and 22% for predicting no change", "least_change_taken_as_resolved": "4%"}, "mean coordination number": {"bar": "missed, with an error in a change of 13% (15% among films), against a bar of 10% and 69% for predicting no change", "least_change_taken_as_resolved": "17%"}}}, "known_limit": "In the comparison with measurements, five of nine films with much La or Zr had a calculated κ of 1.6 to 1.8 times the measured one, though two of LaLuO₃ had a third too little. So a rise in κ that comes from adding either may not be real.", "atoms_in_the_cell": {"O": 70, "Ta": 8, "Zr": 25}, "density_g_per_cm3": 6.327, "youngs_modulus_gpa": 134.143, "mean_coordination": 6.576, "mean_bond_length_angstrom": 2.107, "formation_energy_ev_per_atom": -3.514, "static_dielectric_constant": 25.586, "refractive_index": 2.2, "tauc_gap_ev": 4.999, "bulk_modulus_gpa": 128.258, "shear_modulus_gpa": 50.594, "electronic_dielectric_constant": 4.663, "hse06_gap_between_levels_at_gamma_ev": 4.925, "failures": [], "structure_from_the_learned_potential": {"cubic_cell_side_angstrom": 10.864, "positions_angstrom": {"O": [[8.956, 0.404, 10.719], [6.515, 3.394, 8.78], [6.028, 5.859, 7.87], [2.871, 9.878, 3.883], [0.781, 2.332, 3.561], [6.581, 8.555, 3.498], [9.804, 1.545, 7.851], [3.164, 8.486, 6.165], [7.355, 1.01, 8.188], [3.455, 4.271, 2.037], [6.419, 1.223, 10.646], [10.148, 9.016, 10.08], [6.755, 8.199, 0.785], [9.872, 4.788, 9.04], [8.339, 7.035, 6.263], [5.773, 7.241, 5.601], [9.246, 0.525, 2.382], [8.851, 7.184, 8.603], [3.454, 1.62, 3.558], [10.693, 10.001, 7.748], [7.301, 5.991, 10.297], [0.762, 0.258, 10.317], [5.04, 3.481, 4.263], [2.359, 1.306, 5.802], [9.205, 5.668, 3.629], [1.528, 5.446, 9.839], [9.221, 3.061, 4.603], [0.967, 4.926, 4.546], [8.182, 10.57, 4.747], [3.662, 1.502, 0.899], [4.465, 9.145, 1.254], [6.784, 2.513, 2.521], [8.955, 8.879, 1.593], [2.46, 6.894, 1.312], [6.848, 5.019, 5.216], [0.479, 8.671, 1.721], [0.784, 5.314, 7.184], [4.671, 10.714, 9.483], [3.837, 2.566, 9.293], [8.274, 9.609, 7.032], [6.772, 10.756, 1.861], [4.585, 7.987, 9.195], [1.361, 0.072, 2.129], [4.938, 0.952, 7.265], [5.67, 9.283, 6.972], [6.47, 6.038, 2.725], [5.697, 3.741, 0.454], [8.855, 4.464, 6.849], [0.316, 10.743, 5.218], [4.839, 6.32, 0.426], [1.075, 3.031, 0.217], [7.352, 9.236, 9.47], [3.233, 5.945, 7.172], [3.97, 5.125, 9.405], [1.471, 2.505, 8.304], [1.33, 7.384, 3.716], [5.256, 10.814, 4.899], [0.522, 5.149, 2.096], [1.966, 7.956, 8.469], [8.84, 3.059, 10.4], [2.235, 8.959, 10.74], [6.654, 2.069, 5.731], [3.969, 3.537, 6.747], [9.781, 6.406, 0.691], [10.813, 7.529, 6.344], [3.406, 5.771, 4.742], [9.237, 8.313, 4.002], [2.223, 10.652, 8.299], [9.552, 3.384, 1.856], [4.039, 7.63, 3.191]], "Ta": [[5.454, 1.661, 8.996], [1.048, 9.362, 9.318], [9.804, 5.958, 7.416], [7.975, 9.872, 2.973], [5.805, 4.948, 9.93], [5.448, 7.329, 1.861], [1.795, 0.734, 3.899], [10.518, 3.878, 3.553]], "Zr": [[10.479, 10.388, 1.072], [8.475, 7.634, 10.623], [5.897, 10.005, 0.083], [2.485, 8.864, 2.117], [3.874, 9.312, 8.003], [4.598, 8.892, 4.816], [8.912, 10.586, 8.82], [6.789, 0.108, 6.314], [8.122, 1.879, 1.077], [1.832, 6.642, 5.891], [0.887, 0.947, 7.18], [4.36, 1.967, 5.457], [2.974, 6.837, 10.201], [6.869, 7.619, 7.598], [2.411, 5.616, 2.962], [10.414, 7.087, 2.594], [7.239, 3.297, 4.335], [7.554, 6.743, 4.369], [10.505, 4.419, 0.171], [8.626, 3.133, 8.387], [4.662, 2.778, 2.072], [9.856, 9.251, 5.765], [2.258, 1.696, 10.395], [2.451, 4.345, 8.25], [4.891, 5.23, 6.006]]}}, "structure_relaxed_by_dft": {"cubic_cell_side_angstrom": 10.836, "positions_angstrom": {"O": [[8.923, 0.421, 10.718], [6.471, 3.382, 8.769], [5.921, 5.741, 7.763], [2.865, 9.842, 3.853], [0.801, 2.326, 3.513], [6.532, 8.557, 3.489], [9.768, 1.528, 7.829], [3.158, 8.48, 6.162], [7.317, 1.008, 8.195], [3.485, 4.289, 2.026], [6.375, 1.267, 10.65], [10.135, 9.035, 10.062], [6.763, 8.195, 0.815], [9.8, 4.792, 9.008], [8.21, 6.989, 6.345], [5.639, 7.147, 5.461], [9.25, 0.511, 2.412], [8.964, 7.241, 8.608], [3.476, 1.62, 3.544], [10.7, 9.976, 7.711], [7.11, 6.3, 9.903], [0.762, 0.256, 10.266], [5.052, 3.47, 4.278], [2.36, 1.289, 5.769], [9.191, 5.644, 3.68], [1.496, 5.409, 9.836], [9.244, 2.987, 4.617], [0.959, 4.9, 4.54], [8.177, 10.563, 4.765], [3.701, 1.525, 0.922], [4.473, 9.142, 1.271], [6.81, 2.518, 2.564], [8.952, 8.853, 1.615], [2.432, 6.886, 1.266], [6.845, 4.987, 5.214], [0.487, 8.623, 1.657], [0.764, 5.296, 7.169], [4.651, 10.675, 9.518], [3.825, 2.552, 9.278], [8.291, 9.611, 7.052], [6.768, 10.771, 1.891], [4.657, 7.915, 9.063], [1.399, 0.076, 2.073], [4.882, 0.821, 7.273], [5.728, 9.167, 6.942], [6.484, 6.024, 2.708], [5.791, 3.826, 0.478], [8.809, 4.425, 6.818], [0.329, 10.714, 5.166], [4.826, 6.33, 0.397], [1.077, 2.996, 0.235], [7.34, 9.248, 9.473], [3.211, 5.907, 7.147], [3.928, 5.074, 9.4], [1.459, 2.483, 8.279], [1.29, 7.371, 3.706], [5.257, 10.761, 4.894], [0.51, 5.16, 2.082], [1.947, 7.89, 8.444], [8.805, 3.08, 10.368], [2.304, 8.953, 10.667], [6.622, 2.051, 5.794], [3.927, 3.481, 6.737], [9.633, 6.337, 0.721], [10.738, 7.495, 6.288], [3.344, 5.736, 4.717], [9.162, 8.291, 4.017], [2.242, 10.619, 8.25], [9.539, 3.375, 1.85], [3.985, 7.57, 3.142]], "Ta": [[5.441, 1.633, 8.98], [1.077, 9.339, 9.264], [9.753, 5.956, 7.383], [7.969, 9.862, 2.995], [5.753, 4.97, 9.855], [5.447, 7.304, 1.86], [1.811, 0.734, 3.866], [10.491, 3.871, 3.547]], "Zr": [[10.467, 10.37, 1.072], [8.501, 7.684, 10.615], [5.908, 10.012, 0.139], [2.486, 8.849, 2.066], [3.933, 9.331, 7.948], [4.572, 8.842, 4.767], [8.922, 10.576, 8.805], [6.776, 0.066, 6.328], [8.116, 1.917, 1.087], [1.808, 6.621, 5.881], [0.889, 0.956, 7.141], [4.358, 1.928, 5.455], [2.944, 6.811, 10.149], [6.802, 7.51, 7.851], [2.4, 5.623, 2.93], [10.354, 7.081, 2.606], [7.264, 3.262, 4.394], [7.487, 6.744, 4.423], [10.499, 4.413, 0.143], [8.572, 3.121, 8.346], [4.706, 2.806, 2.086], [9.834, 9.259, 5.76], [2.282, 1.673, 10.407], [2.436, 4.303, 8.192], [4.862, 5.193, 5.936]]}}, "run_times": ["melt and quench on the learned potential PET-MAD-S 1.6 (with VASP's single points, to correct its pressure), 6 runs (100 to 103 atoms): 6,383 to 8,504 s each on 4 vCPUs (AMD EPYC).", "r²SCAN+rVV10 relaxation in VASP, 6 runs (100 to 103 atoms): 340 to 821 s each on 16 vCPUs (AMD EPYC, Intel Xeon).", "r²SCAN response to a field in VASP, 4 runs (100 to 103 atoms): 1,228 to 2,630 s each on 16 vCPUs (AMD EPYC, Intel Xeon).", "r²SCAN+rVV10 force constants in VASP, 4 runs (100 to 103 atoms): 494 to 911 s each on 16 vCPUs (AMD EPYC).", "r²SCAN+rVV10 elastic constants in VASP, 6 runs (100 to 103 atoms): 821 to 1,701 s each on 16 vCPUs (AMD EPYC).", "HSE06 levels in VASP, 4 runs (100 to 103 atoms): 215 to 351 s each on 16 vCPUs (AMD EPYC, Intel Xeon).", "r²SCAN optical spectrum in VASP, 4 runs (100 to 103 atoms): 633 to 1,221 s each on 16 vCPUs (AMD EPYC, Intel Xeon)."]}